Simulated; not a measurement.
{"formula": "Ga2O3", "space_group": "C2/m", "property": "a dopant's or impurity's charge states, levels and formation energy", "of": {"defect": "Ca on Ga's site", "site": ["Ga", "4i", 0.3413, 0, 0.1856]}, "series": ["Guests on Ga's site in Ga2O3 (C2/m)", "Ca on Ga's site in different crystals"], "results": {"r²SCAN": {"method": {"name": "r²SCAN supercell at one k-point, searched from several starting structures in PBEsol, corrected for its size, and set against HSE06's band edges, with the energies of the states that are stable or nearly so from a larger supercell of 160 atoms", "program": "VASP 6.6.1 for the supercells and the alignment of the band edges, and our DFT code for the host's permittivities, gap in HSE06 and competing phases, with our own scripts for the search, the relaxations and the size correction", "known_error": "As it's run here, 23 levels of single acceptors were 0.20 eV from measured ones on average, or 48% of their mean depth, and mostly too deep. It gave no value for 1 more, which may be the harder ones. The tests of the method as it's run here weren't blind: the calculation, and our rules for which values count, were refined after results on those cases had been seen, though nothing was fitted to them. With earlier builds and no larger supercell, a blind test missed our pass mark on 15 acceptors, whose depths were 0.20 eV from measured ones on average (75% of the mean depth), and mostly too large. Localised holes have come out as much as 0.8 eV too deep, which for Zn in Ga₂O₃ was 108% of the measured depth. Formation energies were checked only for 8 interstitial 3d metals in Si, and were 0.43 eV (16%) from measured ones on average, and mostly too low.", "formation_energies": "They are VASP's, all lowered by 0.11 eV, which is our DFT code's difference from it on single points at a charge of −1, each with its own elements. That is because VASP's PAW files here are lighter."}, "values": {"host_band_gap_in_HSE06_eV": 4.2, "stable_charges": [1, 0, -1], "transition_levels": [{"charges": "+1/0", "above_valence_band_eV": null, "below_conduction_band_eV": null}, {"charges": "0/-1", "rests_on": "the carrier's orbital in the distorted cell without it, which avoids self-interaction", "above_valence_band_eV": 1.24, "below_conduction_band_eV": 2.96, "kind": "hole localised at the defect"}], "formation_energy_with_fermi_level_at_valence_band_top_eV": {"+1": 2.33, "0": 2.62, "-1": 3.86}, "formation_energy_with_fermi_level_in_mid_gap_eV": 1.76, "growth_for_these_energies": {"favours_the_defect": "most", "chemical_potentials_from_elements_at_0_K_eV": {"Ca": -5.67, "Ga": -3.57}, "in_equilibrium_with": ["O₂ gas at 1000 K and 1 bar", "solid CaGa₄O₇ from the Materials Project"]}, "unpaired_electrons": {"+1": 0, "0": 1, "-1": 0}, "capture_of_a_carrier": {"charge_before": 0, "captures": "electron", "zero_phonon_line_eV": 2.96, "relaxation_energy_eV": 1.08, "mean_phonon_energy_meV": 56, "huang_rhys_factor": 19.3, "classical_barrier_to_nonradiative_capture_eV": 0.81, "emission_peak_if_radiative_eV": 1.87, "emission_width_at_300_K_eV": 0.65}, "further_charges_may_be_stable": true}, "bader_charges": {"method": "Bader's partition of r²SCAN's density in our DFT code, on VASP's structures and spins, in units of e. They are usually much smaller than formal charges.", "by_the_cell's_charge": {"+1": {"guest": 1.57, "atom_that_it_replaces": 2.03, "nearest_neighbours": [{"element": "O", "count": 6, "mean_charge": -1.24, "in_the_perfect_crystal": -1.33}]}, "−1": {"guest": 1.56, "atom_that_it_replaces": 2.03, "nearest_neighbours": [{"element": "O", "count": 6, "mean_charge": -1.35, "in_the_perfect_crystal": -1.33}]}}}, "second_code": {"method": "Our DFT code repeated the stable states in r²SCAN as single points on VASP's structures and spins, with its own PAW files and its own energies of the elements. It then searched each for a lower electronic state, with the spin free and the atoms held. The structures, the band edges, any change in a larger supercell and any hydrogen-like estimate are taken from the first calculation, so those aren't checked. For a localised carrier only the closed shell at its structure was repeated, since its energy is taken from that.", "levels_above_valence_band": {"(0/−1)": {"VASP_eV": 1.24, "dft_eV": 1.21, "difference_as_percent_of_the_gap": -0.7}}, "formation_energy_from_the_elements_in_mid_gap": {"VASP_eV": -0.23, "dft_eV": -0.34, "difference_as_percent": -47.2}, "search_by_charge": {"+1": "It found no state more than 0.05 eV lower.", "−1": "It found no state more than 0.05 eV lower."}}}, "HSE06": {"method": {"name": "HSE06 supercell at one k-point, with the atoms relaxed from where r²SCAN left them after a search in PBEsol, and corrected for its size, with r²SCAN's changes of energy in a larger supercell of 160 atoms", "program": "Our DFT code, after the semilocal runs in VASP 6.6.1, with our own scripts for the search, the relaxations and the size correction", "known_error": "As it's run here, 22 levels of single acceptors were 0.12 eV from measured ones on average, or 29% of their mean depth. It gave no value for 2 more, which may be the harder ones. The tests of the method as it's run here weren't blind: the calculation, and our rules for which values count, were refined after results on those cases had been seen, though nothing was fitted to them. It usually binds a localised hole less deeply than the study in r²SCAN does."}, "values": {"host_band_gap_eV": 4.21, "stable_charges": [1, -1], "transition_levels": [{"charges": "+1/-1", "above_valence_band_eV": 0.89, "below_conduction_band_eV": 3.31}], "further_charges_may_be_stable": true}}, "DD-RSH-CAM": {"method": {"name": "DD-RSH-CAM supercell at one k-point, with the atoms relaxed from where r²SCAN left them after a search in PBEsol, and corrected for its size, with r²SCAN's changes of energy in a larger supercell of 160 atoms", "program": "Our DFT code, after the semilocal runs in VASP 6.6.1, with our own scripts for the search, the relaxations and the size correction", "known_error": "As it's run here, 20 levels of single acceptors were 0.53 eV from measured ones on average, or 122% of their mean depth, and mostly too deep. We count that as a miss. It gave no value for 4 more, which may be the harder ones. The tests of the method as it's run here weren't blind: the calculation, and our rules for which values count, were refined after results on those cases had been seen, though nothing was fitted to them. Localised holes have come out over 1 eV too deep, which for Li in MgO is over 150% of the measured depth."}, "values": {"host_band_gap_eV": 5.72, "stable_charges": [1, -1], "further_charges_may_be_stable": true, "transition_levels": [{"charges": "+1/-1", "above_valence_band_eV": 1.96, "below_conduction_band_eV": 3.77}]}}}, "agreement": "The functionals r²SCAN, HSE06 and DD-RSH-CAM agree that this defect can turn positive (a donor level) or negative (an acceptor level), but not on its charges: in r²SCAN it is stable at a charge of +1, 0 and −1; in HSE06 and DD-RSH-CAM at +1 and −1. A level counts here however deep it is, and needn't dope the crystal. Further charges may be stable in each. The one level that can be compared is (+1/−1): HSE06 and DD-RSH-CAM put it 21% and 34% of the way up their gaps, and differ by 13% of the gap. Levels that aren't settled in r²SCAN are left out of this comparison, and may differ more. These results aren't independent: the hybrids start from r²SCAN's structures and spins, or from each other's, and try no other charge, and r²SCAN takes HSE06's band edges.", "formation_energy_from_the_elements_in_mid_gap": {"about": "The guest comes from its element at 0 K, and any atom that it replaces returns to its own, so no compound limits their chemical potentials. The Fermi level is in the middle of HSE06's gap, and each method has its own lowest charge there. The elements have r²SCAN's structures and magnetic orders in each method, but for weak moments and moves worth under 0.05 eV, and any change that r²SCAN found in a larger supercell is added in each. Unless it's noted otherwise, the r²SCAN and rev-vdW-DF2 values are VASP's, shifted by our DFT code's difference from it on single points in r²SCAN. The HSE06 value comes from the same code and supercells as its levels, with no dispersion forces. The rev-vdW-DF2 value comes from single points in VASP on r²SCAN's structures and spins, at each charge within 0.5 eV of the lowest in r²SCAN. HSE06's and rev-vdW-DF2's formation energies haven't been checked against measurements.", "r²SCAN": {"program": "VASP, shifted towards our DFT code", "charge": -1, "energy_eV": -0.34}, "HSE06": {"program": "our DFT code", "charge": -1, "energy_eV": -0.18, "by_charge_with_fermi_level_at_valence_band_top_eV": {"+1": 0.14, "−1": 1.93}}, "rev-vdW-DF2": {"program": "VASP, shifted towards our DFT code", "charge": -1, "energy_eV": -0.44}, "agreement": {"on_the_sign": "they agree", "spread_eV": 0.26, "spread_as_percent_of_the_mean_size": 81}}, "explaining_quantities": {"about": "These are for the first supercell, and the charges that came out stable, except those whose energy is only an estimate. Each functional relaxes from the last one's structure, and stops once it's predicted to gain under 8 meV more (16 in r²SCAN, after its first step), so distances may be a few hundredths of an Å off its own minimum, or still the last one's. One k-point can split bonds that should be equal, by as much as 6% for a soft centre in a narrow gap, and so a splitting of that size doesn't show a real distortion. A guest's move off its site may be false too. Orbitals are Kohn–Sham ones at the supercell's one k-point, which misses the band edges, and count from that functional's own valence-band top with no correction for the cell's charge, so they aren't transition levels. The nearest atoms needn't all be bonded.", "host_band_edges_on_r²SCAN's_structure_with_the_mean_potentials_aligned": {"r²SCAN": {"valence_band_top_eV": 0.0, "conduction_band_bottom_eV": 3.0}, "HSE06": {"valence_band_top_eV": -0.86, "conduction_band_bottom_eV": 3.34}}, "host_static_permittivity_in_r²SCAN_principal_values": [10.1, 10.5, 12.4], "r²SCAN": {"moments_and_shares": "within VASP's atomic spheres", "nearest_atoms_of_the_replaced_atom_Å": {"O": [1.94, 1.95, 1.95, 2.01, 2.07, 2.07]}, "by_charge": {"+1": {"nearest_atoms_Å": {"O": [2.14, 2.21, 2.27, 2.28, 2.3, 2.3]}, "guest_off_its_site_Å": 0.11, "largest_move_of_a_host_atom_Å": 1.0, "the_cell's_moment_μB": 0, "highest_filled_orbital": {"eV": 0.07, "percent_on_the_guest": 1}, "lowest_empty_orbital": {"eV": 3.31, "percent_on_the_guest": 2}}, "0": {"nearest_atoms_Å": {"O": [2.18, 2.18, 2.24, 2.25, 2.3, 2.31]}, "guest_off_its_site_Å": 0.12, "largest_move_of_a_host_atom_Å": 0.33, "percent_of_the_trapped_carrier_on_the_guest": 0}, "-1": {"nearest_atoms_Å": {"O": [2.17, 2.21, 2.21, 2.27, 2.31, 2.31]}, "guest_off_its_site_Å": 0.1, "largest_move_of_a_host_atom_Å": 0.33, "the_cell's_moment_μB": 0, "highest_filled_orbital": {"eV": 0.12, "percent_on_the_guest": 0}, "lowest_empty_orbital": {"eV": 4.01, "percent_on_the_guest": 0}}}}, "HSE06": {"moments_and_shares": "Hirshfeld's and Voronoi's, in our DFT code", "nearest_atoms_of_the_replaced_atom_Å": {"O": [1.94, 1.94, 1.94, 2.01, 2.08, 2.08]}, "by_charge": {"+1": {"nearest_atoms_Å": {"O": [2.13, 2.19, 2.24, 2.27, 2.29, 2.29]}, "guest_off_its_site_Å": 0.08, "largest_move_of_a_host_atom_Å": 1.03, "the_cell's_moment_μB": 0, "highest_filled_orbital": {"eV": 0.08, "percent_on_the_guest": 1}, "lowest_empty_orbital": {"eV": 4.93, "percent_on_the_guest": 1}}, "-1": {"nearest_atoms_Å": {"O": [2.14, 2.19, 2.19, 2.26, 2.3, 2.31]}, "guest_off_its_site_Å": 0.09, "largest_move_of_a_host_atom_Å": 0.31, "the_cell's_moment_μB": 0, "highest_filled_orbital": {"eV": 0.11, "percent_on_the_guest": 0}, "lowest_empty_orbital": {"eV": 5.23, "percent_on_the_guest": 0}}}}, "DD-RSH-CAM": {"moments_and_shares": "Hirshfeld's and Voronoi's, in our DFT code", "nearest_atoms_of_the_replaced_atom_Å": {"O": [1.94, 1.94, 1.94, 2.01, 2.08, 2.08]}, "by_charge": {"+1": {"nearest_atoms_Å": {"O": [2.14, 2.19, 2.24, 2.27, 2.31, 2.31]}, "guest_off_its_site_Å": 0.08, "largest_move_of_a_host_atom_Å": 1.07, "the_cell's_moment_μB": 0, "highest_filled_orbital": {"eV": 0.08, "percent_on_the_guest": 0}, "lowest_empty_orbital": {"eV": 6.52, "percent_on_the_guest": 1}}, "-1": {"nearest_atoms_Å": {"O": [2.15, 2.2, 2.2, 2.26, 2.3, 2.31]}, "guest_off_its_site_Å": 0.08, "largest_move_of_a_host_atom_Å": 0.32, "the_cell's_moment_μB": 0, "highest_filled_orbital": {"eV": 0.13, "percent_on_the_guest": 0}, "lowest_empty_orbital": {"eV": 6.79, "percent_on_the_guest": 0}}}}}, "structure": {"host": {"relaxed_in": "r²SCAN", "relaxed_by": "our DFT code", "cell": {"a": 12.256, "b": 3.04, "c": 5.809, "beta": 103.81}, "sites": [["Ga", "4i", 0.0905, 0, 0.2948], ["Ga", "4i", 0.3413, 0, 0.1856], ["O", "4i", 0.1642, 0, 0.6091], ["O", "4i", 0.1733, 0, 0.0635], ["O", "4i", 0.4963, 0, 0.7562]], "starting_structure": "a measured one from the Crystallography Open Database"}, "defect_in_r²SCAN": {"supercell_vectors_Å": [[7.517, 1.52, -5.638], [-6.128, 7.599, -0.002], [4.74, 7.599, 5.643]], "the_16_nearest_atoms_from_the_guest_by_charge_Å": {"+1": [["O", 2.13, -0.04, 0.24], ["O", -0.59, 1.78, 1.17], ["O", -2.06, -0.04, -0.96], ["O", 0.11, 1.66, -1.56], ["O", 0.13, -1.73, -1.5], ["O", -1.18, -1.16, 1.6], ["Ga", -0.05, 3.06, -0.11], ["Ga", -1.75, 1.48, -2.22], ["O", -2.42, -0.43, 2.05], ["O", 1.06, 0.02, 3.02], ["Ga", -1.77, -1.55, -2.2], ["Ga", 0.04, 1.58, 2.84], ["Ga", 0.05, -3.26, -0.32], ["Ga", -3.32, -0.09, 0.33], ["Ga", 2.96, 1.52, 0.53], ["Ga", 2.96, -1.59, 0.58]], "0": [["O", -0.5, -1.78, 1.16], ["O", -0.5, 1.79, 1.14], ["O", -2.04, 0.0, -0.92], ["O", 2.24, 0.01, 0.25], ["O", 0.15, -1.68, -1.56], ["O", 0.15, 1.68, -1.57], ["O", 1.13, 0.0, 2.86], ["Ga", 0.01, -3.08, -0.11], ["Ga", 0.0, 3.09, -0.14], ["Ga", -1.72, -1.52, -2.21], ["Ga", -1.72, 1.52, -2.22], ["Ga", 0.12, 1.58, 2.82], ["Ga", 0.13, -1.57, 2.83], ["Ga", -3.25, -0.01, 0.46], ["O", 2.43, 0.0, -2.33], ["Ga", 1.48, -1.54, -2.82]], "-1": [["O", 2.15, 0.0, 0.31], ["O", -0.53, 1.79, 1.19], ["O", -0.53, -1.79, 1.2], ["O", -2.08, 0.0, -0.9], ["O", 0.13, -1.69, -1.56], ["O", 0.13, 1.69, -1.57], ["Ga", -0.02, 3.07, -0.11], ["Ga", -0.01, -3.08, -0.08], ["Ga", -1.74, -1.52, -2.18], ["Ga", -1.74, 1.53, -2.18], ["O", 1.08, 0.0, 3.05], ["Ga", 0.1, 1.56, 2.86], ["Ga", 0.1, -1.57, 2.87], ["Ga", -3.27, 0.0, 0.5], ["Ga", 2.99, 1.56, 0.55], ["Ga", 3.0, -1.55, 0.56]]}}}, "notes": {"on all the methods": ["Charges from +1 to −1 were calculated, in a supercell of 80 atoms whose images lie 9.5 Å apart. There, at one mean-value k-point, away from Γ, VASP relaxed 79 defect structures with PBEsol, and then, with r²SCAN, the best at each charge that the defect held. A relaxation stops, often at its first step in the second functional, once it is predicted to gain under 4 meV more in the first or 8 meV in the second (16 after its first step), and that gain is counted. One that runs out of steps may have up to 50 meV left. The size correction (after Kumagai and Oba) uses a static permittivity of 10.1 to 12.5 by axis. Of the structures in PBEsol, 4 began from random distortions on the reported site, at a charge of −1. Where PBEsol left other forms near the best there, the lowest few were relaxed in r²SCAN too. Last, at +1, 16 in PBEsol began with two of the host's O atoms joined, which led to a lower state at a charge of +1. That stage, with its finds carried to nearby charges, lowered the first supercell's own state by 0.77 eV at +1. Each of two sites of Ga had its own search through the charges. The numbers here are for the site Ga2, on which the defect costs least in r²SCAN, to within 0.05 eV, at a charge of 0.", "The levels on the other site are only for information, and are from r²SCAN's energies in the first supercell, counted from HSE06's valence-band top. On Ga1 it costs 0.91 eV more in mid-gap, and has (+3/+2) at 0.51 eV; (+2/0) unsettled at 0.53 eV; (0/−1) at 1.56 eV.", "This Ca has no valence electron left to give once the defect's charge is −1, so at +1 the further holes are on the host's atoms.", "Only the nearest neighbours are listed, so longer bonds may be left out.", "An element's sites are numbered in the order in which the structure lists them.", "Every value leaves out spin–orbit coupling, which in r²SCAN hardly changes the host's gap.", "The host was relaxed with its symmetry kept. On a coarser k-mesh that both codes took, VASP's gap with the supercell's PAW files differs from our DFT code's in HSE06 by −0.022 eV (−0.5%), and in DD-RSH-CAM by −0.020 eV (−0.4%).", "DD-RSH-CAM's share of exact exchange comes from the electronic permittivity in r²SCAN, and wasn't made self-consistent. Fitted to the screening in the random-phase approximation on r²SCAN's bands, its inverse range is 1.48 Å⁻¹.", "The search can still miss a lower structure. In 91 settled defects of a random sample, twelve further random starting structures at each charge that they held lowered the least energy at some Fermi level by over 0.1 eV in 11, in r²SCAN's first supercell. The median of those falls was 0.4 eV (17% of the gap), and the largest 1.9 eV. Counting unstable charges too, 27 of 424 states fell by over 0.1 eV. This record's values include no such further random structures.", "To scale any error here, 0.1 eV is 2.4% of this crystal's gap in HSE06. The tests and other runs of ours that the methods' notes cite mostly used earlier builds of the programs."], "on r²SCAN": ["Aligned by the mean electrostatic potential, HSE06's valence-band top lies 0.86 eV below r²SCAN's, and its conduction-band bottom 0.34 eV above r²SCAN's, whose gap is 3.00 eV with the supercell's settings. Unless it is said below, a deep level stays put while those edges move, so its depth changes by that edge's shift.", "With r²SCAN, VASP also relaxed the states that are stable or nearly so in a larger supercell, of 160 atoms whose images lie 12.2 Å apart, and corrected them likewise. That changed their energies by −0.03 eV at +1, 0.00 eV at 0 with the hole trapped and −0.05 eV at −1. The results include those changes, while the structures and the relaxation that follows a capture are the first cell's. Any other charge takes the change of the nearest one that was repeated without a trapped carrier. Counting from the valence-band top, the first cell alone gave (+1/0) unsettled at 0.26 eV; (0/−1) at 1.29 eV.", "The level (+1/0) isn't settled, since if the localised hole comes out too deep, it comes out too near the valence band. The crossing (+1/−1) doesn't depend on that, and lies 0.76 eV above the valence-band top. At the level (0/−1) the hole is localised on a single O (one with 1 Ca and 2 Ga neighbours). Its energy is taken from the orbital that it empties, in the distorted cell with that orbital filled, since r²SCAN would spread it out, and moves with the valence-band top from r²SCAN to HSE06.", "At a charge of −1, it has 6 O at 2.17 to 2.31 Å, where Ga had 6 O at 1.94 to 2.08 Å. At a charge of +1, it has 6 O at 2.14 to 2.30 Å, where Ga had 6 O at 1.94 to 2.08 Å, and one O atom has moved 1.0 Å off its site, and two O have formed a bond of 1.51 Å. At a charge of 0 the defect has the localised hole. 71% of its orbital is on one O, with 12% on another O nearby. The first O's 2 bonds to Ga, of 1.79 Å, lengthen by 0.10 Å, and its bond to Ca, of 2.17 Å, lengthens by 0.09 Å.", "At a charge of 0 the defect can capture an electron from the conduction-band bottom, which frees 2.96 eV. The atoms then move, by 2.1 amu^½ Å in mass-weighted distance, and give 1.08 eV to phonons, so the emission peaks at 1.87 eV. Of that relaxation, 0.35 eV is the correction for the cell's size, mostly for the ions' polarisation beyond it. The motion and its forces are only those within the cell. By the forces that set off that motion, the phonons' mean energy is 56 meV, and so the Huang–Rhys factor is 19. That makes the band 0.58 eV wide at half its height in the cold, and 0.65 eV at 300 K. The two states' parabolas cross 0.81 eV up, which is the classical barrier to capture without light. Any error in HSE06's gap passes into these energies. Stiff modes rule the phonons' mean energy, so the Huang–Rhys factor is a lower bound. In our tests of an earlier version of this method in GaN, emission peaks were 0.15 to 0.9 eV too low, or 4 to 26% of its gap.", "By this method a hole also traps itself in the perfect crystal, by 0.68 eV, so no more than the rest of its depth binds it to the defect.", "These numbers aren't settled, and are only for information. Counted from the valence-band top, the runs put the level (+1/0) at 0.29 eV.", "O₂ is taken as no richer than at 1000 K and 1 bar, and all else is at 0 K. With the Fermi level less than 0.34 eV below the conduction-band bottom its energy is below zero, so it would form until it had pushed the Fermi level back.", "HSE06 often makes so wide a gap too narrow, by a few tenths of an eV or, in the widest, by over 2 eV, so levels may lie further from one edge or both than is given, and one just inside the true gap may be missed. The edges' error also passes into the formation energies of charged states, and of those with a shallow or localised carrier.", "The search didn't go past a charge of +1, at which two O are bonded to each other. Such a state can often take a further hole, so a higher charge may be stable.", "The chemical potentials rest on energies at 0 K in r²SCAN, by our DFT code, of the elements, the host and any competing phases, each relaxed within its symmetry and searched for lower magnetic states in small cells. Those phases were picked from lists of known and predicted crystals by earlier calculations and learned potentials' estimates, so one may have been missed. Unmeasured cells that seem to be only the host with a little of the guest weren't counted.", "Between the charges +1 and −1 this Ca's Bader charge changes by only 0.01 e, so the carriers that make that difference probably lie mostly on the host's atoms."], "on HSE06": ["Our DFT code then relaxed the perfect cell and four of the defect's structures in HSE06, on the same lattice. The perfect cell's atoms moved by up to 0.02 Å, which gained 0.03 eV, and the defect's structures were given the same moves beforehand. The valence-band top and the gap of 4.21 eV are HSE06's by our DFT code for the crystal's own cell, whose atoms were relaxed likewise, but on a k-mesh and with its symmetry kept. That widened the gap by 0.01 eV.", "At each structure's end our DFT code searched for a lower electronic state, with the net spin free. The atoms were held in that search, so it can miss a state that is lower only once they have moved. For the states that count it found none more than 0.03 eV lower.", "With r²SCAN, VASP also relaxed the states that are stable or nearly so in a larger supercell, of 160 atoms whose images lie 12.2 Å apart, and corrected them likewise. That changed their energies by −0.03 eV at +1, 0.00 eV at 0 and −0.05 eV at −1. HSE06 wasn't run in that cell, and its energies at those charges are given the same changes. Any other charge takes the change of the nearest one that was repeated without a trapped carrier. Where its own hole is spread and not trapped, that state takes the change of the one without it.", "As the Fermi level rises through the gap, the defect's charge goes from +1 to −1. (+1/−1) lies 0.89 eV above the valence-band top and 3.31 eV below the conduction-band bottom. It takes more than one electron at once (negative U), and there the charge 0 lies 0.17 eV higher.", "Counting from the valence-band top, the study from r²SCAN's energies, in HSE06's gap of 4.20 eV on r²SCAN's structure, has (+1/0) unsettled at 0.29 eV; (0/−1) at 1.24 eV. That study's energy at a charge of 0 isn't plain r²SCAN's, whose self-interaction tends to spread a carrier. The trapped hole's energy is taken from its orbital, as calculated in the same structure without that carrier.", "At a charge of −1, it has 6 O at 2.14 to 2.31 Å, where Ga had 6 O at 1.94 to 2.08 Å. At a charge of +1, it has 6 O at 2.13 to 2.29 Å, where Ga had 6 O at 1.94 to 2.08 Å, and one O atom has moved 1.0 Å off its site, and two O have formed a bond of 1.45 Å.", "The defect's own relaxation in HSE06 gained 0.10 eV at +1, 0.05 eV at 0 and 0.02 eV at −1. With self-interaction taken out, the study in r²SCAN traps a hole 1.24 eV from the valence-band top, at a charge of 0. Methods can differ by half an eV or more on such a carrier, even on one structure.", "The following capture's numbers are only for information, and aren't settled, since one of its two states isn't counted as stable. At a charge of 0 the defect can capture an electron from the conduction-band bottom, which frees 3.49 eV. The atoms then move, by 2.1 amu^½ Å in mass-weighted distance, and give 1.24 eV to phonons, so the emission peaks at 2.25 eV. Of that relaxation, 0.34 eV is the correction for the cell's size, mostly for the ions' polarisation beyond it. The motion and its forces are only those within the cell. By the forces that set off that motion, the phonons' mean energy is 58 meV, and so the Huang–Rhys factor is 21. That makes the band 0.63 eV wide at half its height in the cold, and 0.70 eV at 300 K. The two states' parabolas cross 1.0 eV up, which is the classical barrier to capture without light. Any error in HSE06's gap passes into these energies. This capture is at the level (0/−1), 0.72 eV above the valence-band top and 3.49 eV below the conduction-band bottom. That isn't among the levels above, since the state at a charge of 0 misses being stable by 0.17 eV where it comes nearest. In that state, with one unpaired electron and 64% of the atoms' spin on one O, it has 6 O at 2.18 to 2.31 Å, where Ga had 6 O at 1.94 to 2.08 Å.", "HSE06 often makes so wide a gap too narrow, by a few tenths of an eV or, in the widest, by over 2 eV, so levels may lie further from one edge or both than is given, and one just inside the true gap may be missed.", "The search didn't go past a charge of +1, at which two O are bonded to each other. Such a state can often take a further hole, so a higher charge may be stable."], "on DD-RSH-CAM": ["Our DFT code then relaxed the perfect cell and four of the defect's structures in DD-RSH-CAM, on the same lattice. The perfect cell's atoms moved by up to 0.06 Å, which gained 0.18 eV, and the defect's structures were given the same moves beforehand. The valence-band top and the gap of 5.72 eV are DD-RSH-CAM's by our DFT code for the crystal's own cell, whose atoms were relaxed likewise, but on a k-mesh and with its symmetry kept. That widened the gap by 0.04 eV. DD-RSH-CAM's share of exact exchange falls from 100% at short range to 26% at long range, which is the inverse of the crystal's electronic permittivity, and is half way between at 0.3 Å.", "At each structure's end our DFT code searched for a lower electronic state, with the net spin free. The atoms were held in that search, so it can miss a state that is lower only once they have moved. For the states that count it found none more than 0.03 eV lower.", "With r²SCAN, VASP also relaxed the states that are stable or nearly so in a larger supercell, of 160 atoms whose images lie 12.2 Å apart, and corrected them likewise. That changed their energies by −0.03 eV at +1, 0.00 eV at 0 and −0.05 eV at −1. DD-RSH-CAM wasn't run in that cell, and its energies at those charges are given the same changes. Any other charge takes the change of the nearest one that was repeated without a trapped carrier. Where its own hole is spread and not trapped, that state takes the change of the one without it.", "As the Fermi level rises through the gap, the defect's charge goes from +1 to −1. (+1/−1) lies 1.96 eV above the valence-band top and 3.77 eV below the conduction-band bottom. It takes more than one electron at once, but there the charge 0 lies 0.06 eV higher, so near that a negative U isn't shown.", "Counting from the valence-band top, the study from r²SCAN's energies, in HSE06's gap of 4.2 eV, has (+1/0) unsettled at 0.29 eV; (0/−1) at 1.24 eV. That puts (0/−1) 2.96 eV below HSE06's conduction-band bottom. That study's energy at a charge of 0 isn't plain r²SCAN's, whose self-interaction tends to spread a carrier. The trapped hole's energy is taken from its orbital, as calculated in the same structure without that carrier.", "At a charge of −1, it has 6 O at 2.15 to 2.31 Å, where Ga had 6 O at 1.93 to 2.08 Å. At a charge of +1, it has 6 O at 2.14 to 2.31 Å, where Ga had 6 O at 1.93 to 2.08 Å, and one O atom has moved 1.1 Å off its site, and two O have formed a bond of 1.45 Å.", "The defect's own relaxation in DD-RSH-CAM gained 0.39 eV at +1, 0.69 eV at 0 and 0.02 eV at −1. With self-interaction taken out, the study in r²SCAN traps a hole 1.24 eV from the valence-band top, at a charge of 0. Methods can differ by half an eV or more on such a carrier, even on one structure.", "The following capture's numbers are only for information, and aren't settled, since one of its two states isn't counted as stable. At a charge of 0 the defect can capture an electron from the conduction-band bottom, which frees 3.83 eV. The atoms then move, by 2.3 amu^½ Å in mass-weighted distance, and give 1.33 eV to phonons, so the emission peaks at 2.49 eV. Of that relaxation, 0.36 eV is the correction for the cell's size, mostly for the ions' polarisation beyond it. The motion and its forces are only those within the cell. By the forces that set off that motion, the phonons' mean energy is 56 meV, and so the Huang–Rhys factor is 24. That makes the band 0.65 eV wide at half its height in the cold, and 0.72 eV at 300 K. The two states' parabolas cross 1.2 eV up, which is the classical barrier to capture without light. Any error in DD-RSH-CAM's gap passes into these energies. This capture is at the level (0/−1), 1.90 eV above the valence-band top and 3.83 eV below the conduction-band bottom. That isn't among the levels above, since the state at a charge of 0 misses being stable by 0.06 eV where it comes nearest. In that state, with one unpaired electron and 83% of the atoms' spin on one O, it has 6 O at 2.18 to 2.30 Å, where Ga had 6 O at 1.93 to 2.08 Å.", "In our tests on oxides of Zn, Cd or main-group metals, DD-RSH-CAM's gap was usually wider than the measured one, in nine of them by 0.7 eV on average. So this gap may be too wide, and levels may lie nearer one edge or both than is given."]}, "run_times": ["HSE06 single point, with a search for lower states, in our DFT code (80 atoms): 228 s on 8 vCPUs (AMD EPYC).", "HSE06 relaxation, with a search for lower states, in our DFT code, 2 runs (80 atoms): 163 to 394 s each on 8 vCPUs (AMD EPYC).", "HSE06 band edges of the host in our DFT code (10 atoms): 18 s on 16 vCPUs (AMD EPYC).", "HSE06 relaxation of the host's own cell in our DFT code (10 atoms): 97 s on 8 vCPUs (Intel Xeon).", "HSE06 band edges of the host in our DFT code (10 atoms): 29 s on 8 vCPUs (AMD EPYC).", "HSE06 relaxation, with a search for lower states, in our DFT code, 2 runs (80 atoms): 16 to 35 s each on one H100.", "HSE06 relaxation, with a search for lower states, in our DFT code (80 atoms): 35 s on one H200.", "DD-RSH-CAM single point, with a search for lower states, in our DFT code (80 atoms): 378 s on 8 vCPUs (AMD EPYC).", "DD-RSH-CAM relaxation, with a search for lower states, in our DFT code, 2 runs (80 atoms): 300 to 727 s each on 8 vCPUs (AMD EPYC).", "DD-RSH-CAM band edges of the host in our DFT code (10 atoms): 24 s on 16 vCPUs (AMD EPYC).", "DD-RSH-CAM relaxation of the host's own cell in our DFT code (10 atoms): 240 s on 8 vCPUs (Intel Xeon).", "DD-RSH-CAM band edges of the host in our DFT code (10 atoms): 210 s on 8 vCPUs (Intel Xeon).", "DD-RSH-CAM relaxation, with a search for lower states, in our DFT code (80 atoms): 43 s on one H200.", "DD-RSH-CAM relaxation, with a search for lower states, in our DFT code, 2 runs (80 atoms): 22 to 34 s each on one H100.", "HSE06 single point, with a search for lower states, in our DFT code (80 atoms): 10 s on one H100.", "DD-RSH-CAM single point, with a search for lower states, in our DFT code (80 atoms): 13 s on one H200.", "HSE06 single point of a reference in our DFT code, 2 runs (1 to 4 atoms): 13 to 37 s each on 8 vCPUs (AMD EPYC).", "r²SCAN single point, with a search for lower states, in our DFT code, 4 runs (80 atoms): 52 to 150 s each on 8 vCPUs (AMD EPYC, Intel Xeon).", "r²SCAN single point of a reference in our DFT code, 2 runs (1 to 4 atoms): 3 to 4 s each on 8 vCPUs (AMD EPYC)."]}